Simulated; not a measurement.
{"film": "amorphous SrTiO₃", "gas": "H₂", "bond": "Sr–O", "reaction": "Sr–O + H₂ → Sr–H + H–O", "method": "Plane-wave PAW DFT in VASP 6.6.1, at Γ, in fixed periodic cells with one molecule and no spin. The learned potential PET-MAD, with D3(BJ), proposed paths from each bond's roomiest sides, chose the bonds that DFT repeats, and chose the optimiser's steps. r²SCAN+rVV10 converged every minimum and saddle on its own forces at 400 eV, and relaxed down both sides of each saddle. Vibrations, and the energies that an outcome or a doubt quotes, are also at those settings. The other energies are single points at those structures, at 600 eV and with harder PAW datasets for most non-metals, in r²SCAN+rVV10, r²SCAN, rev-vdW-DF2 and PBE0-D3(BJ), of which the last three may prefer other structures. The top and the products were also tried as a triplet and with opposed spins, in r²SCAN+rVV10.", "cells": "The film is modelled by 6 periodic cells, with no surface, which were chosen from 8 for a low energy and a wide gap. First the learned potential PET-MAD-S 1.6 quenched them from the melt at a median of about 60 K/ps, with springs to keep hot anions from pairing. r²SCAN, in an earlier build of our DFT code, then aged each by keeping whichever of over 100 local disturbances lowered it, and r²SCAN+rVV10 relaxed it to zero stress. This record uses 3 of them, with their atoms relaxed again in VASP.", "atoms_in_a_cell": {"O": 63, "Sr": 21, "Ti": 21}, "check_against_measurements": "These reactions missed our check against the literature, which is thin, and covers only H₂O and H₂ at Si–O, Ge–O, Si–Si and Si–N. With zero-point energies, r²SCAN+rVV10's lowest energies of reaction were 0.5 to 1.6 eV under four measured enthalpies, in silica, a sodium silicate and amorphous silicon, with one sign right. That mean error of 1.1 eV, or 530% of their size, misses both our first mark of 35% and the looser 0.3 eV that replaced it. Looking afterwards, we found each measured value between our lowest and typical ones, so these quickly made cells' most strained bonds are probably weaker than those that such measurements see. Only two of three measured orders were right, as H₂ came out harder to free from silicon than from its nitride. Two barriers met their mark of 25% on average, which says little: H₂'s release from silicon was 36% too high, and SiO₂'s typical barrier for H₂O matched a value that a model only extrapolates from the growth of cracks.", "known_errors": "In 14 such reactions of small molecules, all four functionals put the top too low against CCSD(T), by 0.16 to 0.23 eV on average (12 to 18%). So their agreement doesn't bound the error, and a rate may be 10³ to 10⁴ times too high at 25 °C, though tunnelling would raise the true one. Their energies of reaction were 0.03 to 0.05 eV off (4 to 8%). At 26 bonds in films, none of them a sulphide or selenide, our second DFT code agreed in r²SCAN+rVV10 to about 0.01 eV (1 to 2%). So did a 2×2×2 mesh, but for In₂O₃ and silicon's Si–Si, where it was 0.05 to 0.08 eV higher (3 to 13%). The search can miss the molecule's lowest pose near a bond, which leaves a barrier too low. The rest is by the learned potential. In a cell twice as wide, tops moved by 0.05 eV on average (3%) and products by 0.08 eV (13%), mostly down. The choice of random bonds leaves a typical value unsure by about 0.2 eV (11% of a top, and 27% of an energy of reaction), and a lowest value depends on these cells' few most strained bonds. The search is less sure in a film with a metal. In three of six such cases, twice the effort found a top or products 0.3 to 0.4 eV lower (about half the lowest values' mean size). It moved medians by up to 0.4 eV (45% of their mean size) for H₂O, and by up to 1.9 eV (160%) for HBr in Al₂O₃, so a large molecule's typical values in a dense film mean little.", "definitions": "The molecule H–Y splits across one of the film's bonds M–X, to give M–Y and X–H. Here M is Sr, X is O, and Y is the molecule's other H. At a metal, Y usually ends among several cations, of which M is only one and needn't be the nearest, so a film's different bonds can give much the same products. H₂ might instead reduce the cations, with both H on O, which wasn't searched, and may end far lower. Energies over the free gas include the strain of making room in a cell of fixed volume, which a surface would spare, and which can outweigh the bonds' own energies in a dense film or for a large molecule. The molecule reacts alone, inside the film. A second molecule, a surface, a charge or a radical can lower the barrier greatly. Other reactions, as where H goes to an atom that isn't bonded to M, weren't searched, and may be easier or end lower. These products too may lie lower once they have moved further apart. The top is the path's highest saddle, and the barrier counts from the lowest minimum found before it, which is usually the intact molecule near the bond or bound to M. Its way through the film to that minimum isn't included, and may be the slower step. The potential also proposed other forms of the molecule and of the products near the path's two ends, and the ways between those and the path weren't followed. The energy of reaction is that of the products' lowest form found. Where the film relaxed lower once the gas was taken away, energies count from that. Rates are for one bond, by harmonic transition-state theory, with no tunnelling or back reaction. Only the molecule, M, X and X's own H vibrate, none more softly than 60 cm⁻¹. A prefactor goes with the barrier as given, and so holds the zero-point term. The rate at 1 bar is the rate once there times the chance that a molecule is there, in equilibrium with an ideal gas, and free energies have each gas at 1 bar. The film needn't last at these temperatures.", "search": "The cells have 410 such bonds. The potential searched 24 at random, and 24 more whose tops or products were their cell's lowest in a quicker look at the rest. At the random ones it found a saddle at 14 and products that didn't last at 10. Those counts aren't DFT's.", "summary_eV": {"the lowest top over the free gas": {"r²SCAN+rVV10": 0.27, "r²SCAN": 0.39, "rev-vdW-DF2": 0.38, "PBE0-D3(BJ)": 0.14, "note": "M and X stay bonded."}, "the barrier at the bond with the lowest top": {"r²SCAN+rVV10": 0.24, "r²SCAN": 0.25, "rev-vdW-DF2": 0.27, "PBE0-D3(BJ)": 0.22, "note": "M and X stay bonded."}, "the lowest energy of reaction": {"r²SCAN+rVV10": 0.08, "r²SCAN": 0.21, "rev-vdW-DF2": 0.22, "PBE0-D3(BJ)": -0.14, "note": "H₂ might instead reduce the cations, with both H on O, which wasn't searched, and may end far lower. M and X stay bonded."}, "a typical top over the free gas": {"r²SCAN+rVV10": 1.65, "r²SCAN": 1.77, "rev-vdW-DF2": 1.75, "PBE0-D3(BJ)": 1.53, "note": "It's over 3 bonds. The potential found a path of this reaction's own at only 14 of 24 random bonds. M and X stay bonded at 3 of them."}, "a typical barrier": {"note": "None is given at a metal, where it would mostly measure dragging a bound molecule from another cation to a crowded bond."}, "a typical energy of reaction": {"r²SCAN+rVV10": 1.2, "r²SCAN": 1.32, "rev-vdW-DF2": 1.3, "PBE0-D3(BJ)": 1.05, "note": "It's over 3 bonds. The potential found a path of this reaction's own at only 14 of 24 random bonds. M and X stay bonded at 3 of them."}}, "methods_agree_on": {"the sign of the lowest energy of reaction": false, "the sign of a typical energy of reaction": true, "the order of the bonds' tops": true, "the order of their energies of reaction": true}, "bonds": [{"cell": 1, "atoms_M_and_X": [69, 28], "chosen_for": "being typical", "outcome": "The path has one saddle. M and X stay bonded in the products.", "over_the_free_gas_and_the_bare_film_eV": {"before the top": {"r²SCAN+rVV10": 0.48, "r²SCAN": 0.58, "rev-vdW-DF2": 0.56, "PBE0-D3(BJ)": 0.39}, "top": {"r²SCAN+rVV10": 1.34, "r²SCAN": 1.45, "rev-vdW-DF2": 1.42, "PBE0-D3(BJ)": 1.26}, "products": {"r²SCAN+rVV10": 1.21, "r²SCAN": 1.32, "rev-vdW-DF2": 1.27, "PBE0-D3(BJ)": 1.06}}, "barrier_eV": {"r²SCAN+rVV10": 0.86, "r²SCAN": 0.87, "rev-vdW-DF2": 0.86, "PBE0-D3(BJ)": 0.87}, "r²SCAN+rVV10": {"zero-point_energies_to_add_eV": {"before the top": 0.17, "top": 0.09, "products": 0.22}, "top's_imaginary_wavenumber_with_the_rest_of_the_film_held_per_cm": 168, "bare_film": {"M's_neighbours_Å": "O 2.36, O 2.43, O 2.55, O 2.59, O 2.64, O 2.97, O 3.16", "X's_neighbours_Å": "Ti 1.81, Sr 2.52, Sr 2.59, Sr 2.70", "angles_at_X_from_M_degrees": [89, 97, 110], "distances_Å": {"M–X": 2.59}, "Bader_charges": {"M": 1.63, "X": -1.3}, "gap_at_Γ_eV": {"r²SCAN+rVV10": 3.48, "PBE0-D3(BJ)": 5.5}}, "before the top": {"distances_Å": {"M–X": 2.74, "M–Y": 2.51, "Y–H": 0.76, "X–H": 2.29}, "Bader_charges": {"M": 1.62, "X": -1.29, "Y": -0.03, "H": 0.0}, "Y's_neighbours_Å": "H 0.76, Sr 2.51", "other_bonds_changed": {"parted": {"O–Sr": 1}}, "gap_at_Γ_eV": {"r²SCAN+rVV10": 3.28, "PBE0-D3(BJ)": 5.3}}, "top": {"distances_Å": {"M–X": 2.74, "M–Y": 2.67, "Y–H": 1.13, "X–H": 1.14}, "Bader_charges": {"M": 1.62, "X": -1.29, "Y": -0.52, "H": 0.46}, "other_bonds_changed": {"made": {"Ti–H(Y)": 1}, "parted": {"O–Sr": 1}}, "gap_at_Γ_eV": {"r²SCAN+rVV10": 2.84, "PBE0-D3(BJ)": 4.69}}, "products": {"distances_Å": {"M–X": 2.77, "M–Y": 2.64, "Y–H": 2.13, "X–H": 1.02}, "Bader_charges": {"M": 1.63, "X": -1.36, "Y": -0.55, "H": 0.63}, "Y's_neighbours_Å": "Ti 1.88, Ti 2.00, Sr 2.64", "other_bonds_changed": {"made": {"Ti–H(Y)": 2}, "parted": {"O(X)–Sr": 1, "O–Sr": 1}}, "gap_at_Γ_eV": {"r²SCAN+rVV10": 2.92, "PBE0-D3(BJ)": 4.78}}, "atoms_about_M_at_the_top_Å": "Sr(M) 0.00 0.00 0.00; O -0.28 -0.82 2.19; O 1.61 -0.23 -1.75; H(H) -2.06 1.35 -0.53; O -1.87 -1.52 -1.02; H(Y) -2.36 1.13 0.54; O(X) -1.56 1.67 -1.50; O 2.57 0.85 0.63; O -0.32 2.69 0.67; Ti -1.52 3.51 -0.93; Ti -1.52 2.96 2.25; O -3.25 -0.20 2.37; Sr -2.87 0.00 -2.90; Ti -4.16 1.11 1.40; O -2.70 3.90 0.38; O -3.21 2.45 2.60; O -4.62 1.66 -0.37; O -2.22 4.22 -2.53", "rates": {"25 °C": {"log10_prefactor_per_s": 14.1, "log10_rate_once_there_per_s": -0.5, "log10_rate_at_1_bar_per_s": -16.5, "its_range_over_the_methods": [-18.4, -15.2], "free_energy_of_reaction_eV": 1.73}, "400 °C": {"log10_prefactor_per_s": 13.2, "log10_rate_once_there_per_s": 6.8, "log10_rate_at_1_bar_per_s": -3.7, "its_range_over_the_methods": [-4.5, -3.1], "free_energy_of_reaction_eV": 2.24}, "900 °C": {"log10_prefactor_per_s": 12.9, "log10_rate_once_there_per_s": 9.2, "log10_rate_at_1_bar_per_s": 0.7, "its_range_over_the_methods": [0.2, 1.0], "free_energy_of_reaction_eV": 2.92}}}}, {"cell": 1, "atoms_M_and_X": [83, 44], "chosen_for": "being typical", "outcome": "The path has one saddle. The molecule rests on another atom than M, and the barrier includes its move from there, where it may split more easily. M and X stay bonded in the products.", "over_the_free_gas_and_the_bare_film_eV": {"before the top": {"r²SCAN+rVV10": 0.08, "r²SCAN": 0.19, "rev-vdW-DF2": 0.16, "PBE0-D3(BJ)": 0.03}, "top": {"r²SCAN+rVV10": 1.71, "r²SCAN": 1.83, "rev-vdW-DF2": 1.82, "PBE0-D3(BJ)": 1.53}, "products": {"r²SCAN+rVV10": 1.46, "r²SCAN": 1.58, "rev-vdW-DF2": 1.58, "PBE0-D3(BJ)": 1.26}}, "barrier_eV": {"r²SCAN+rVV10": 1.63, "r²SCAN": 1.64, "rev-vdW-DF2": 1.66, "PBE0-D3(BJ)": 1.5}, "r²SCAN+rVV10": {"zero-point_energies_to_add_eV": {"before the top": 0.13, "top": 0.16, "products": 0.13}, "top's_imaginary_wavenumber_with_the_rest_of_the_film_held_per_cm": 188, "bare_film": {"M's_neighbours_Å": "O 2.36, O 2.46, O 2.47, O 2.59, O 2.64, O 2.71, O 2.93, O 3.01", "X's_neighbours_Å": "Ti 1.79, Sr 2.35, Sr 2.36, Sr 2.55", "angles_at_X_from_M_degrees": [102, 110, 118], "distances_Å": {"M–X": 2.36}, "Bader_charges": {"M": 1.62, "X": -1.28}, "gap_at_Γ_eV": {"r²SCAN+rVV10": 3.48, "PBE0-D3(BJ)": 5.5}}, "before the top": {"distances_Å": {"M–X": 2.36, "M–Y": 2.89, "Y–H": 0.76, "X–H": 3.35}, "Bader_charges": {"M": 1.62, "X": -1.28, "Y": 0.0, "H": -0.03}, "Y's_neighbours_Å": "H 0.76, Sr 2.73", "gap_at_Γ_eV": {"r²SCAN+rVV10": 3.47, "PBE0-D3(BJ)": 5.49}}, "top": {"distances_Å": {"M–X": 2.48, "M–Y": 2.57, "Y–H": 2.17, "X–H": 0.98}, "Bader_charges": {"M": 1.58, "X": -1.34, "Y": -0.69, "H": 0.59}, "other_bonds_changed": {"made": {"O–Ti": 1, "Sr–H(Y)": 2}, "parted": {"O–Sr": 1}}, "gap_at_Γ_eV": {"r²SCAN+rVV10": 2.35, "PBE0-D3(BJ)": 4.07}}, "products": {"distances_Å": {"M–X": 2.44, "M–Y": 2.62, "Y–H": 3.48, "X–H": 1.06}, "Bader_charges": {"M": 1.6, "X": -1.33, "Y": -0.71, "H": 0.61}, "Y's_neighbours_Å": "Sr 2.58, Sr 2.62, Sr 2.64", "other_bonds_changed": {"made": {"Sr–H(Y)": 1}}, "gap_at_Γ_eV": {"r²SCAN+rVV10": 2.51, "PBE0-D3(BJ)": 4.25}}, "atoms_about_M_at_the_top_Å": "Sr(M) 0.00 0.00 0.00; H(H) 1.91 1.25 0.21; O -0.25 -0.94 -2.22; O 1.23 -1.49 1.46; O -1.49 -1.76 0.88; O(X) 1.77 1.28 1.18; O -2.00 1.38 -0.72; H(Y) 2.26 -0.40 -1.16; O -1.03 1.24 2.20; O 0.12 3.17 0.10; Ti 0.52 2.42 2.26; O 2.35 2.21 -1.49; Sr 2.51 -2.66 -0.35; Ti 1.18 3.49 -1.47; Sr 1.83 -0.26 -3.67; Sr 2.61 -0.24 3.21; O 1.78 -2.65 -2.81; O 1.05 1.66 3.88; Sr 3.83 2.44 0.60; O 4.60 -1.53 -0.07; O 2.15 3.62 2.69", "rates": {"25 °C": {"log10_prefactor_per_s": 11.6, "log10_rate_once_there_per_s": -15.9, "log10_rate_at_1_bar_per_s": -24.2, "its_range_over_the_methods": [-26.3, -21.1], "free_energy_of_reaction_eV": 1.9}, "400 °C": {"log10_prefactor_per_s": 11.8, "log10_rate_once_there_per_s": -0.4, "log10_rate_at_1_bar_per_s": -7.2, "its_range_over_the_methods": [-8.1, -5.8], "free_energy_of_reaction_eV": 2.39}, "900 °C": {"log10_prefactor_per_s": 11.8, "log10_rate_once_there_per_s": 4.8, "log10_rate_at_1_bar_per_s": -1.3, "its_range_over_the_methods": [-1.9, -0.6], "free_energy_of_reaction_eV": 3.04}}}}, {"cell": 1, "atoms_M_and_X": [84, 57], "chosen_for": "being typical", "no_result": "r²SCAN+rVV10 gave no result here. The products fell back."}, {"cell": 2, "atoms_M_and_X": [65, 14], "chosen_for": "a low top", "outcome": "The path has one saddle. The molecule rests on another atom than M, and the barrier includes its move from there, where it may split more easily. M and X stay bonded in the products.", "over_the_free_gas_and_the_bare_film_eV": {"before the top": {"r²SCAN+rVV10": 0.03, "r²SCAN": 0.14, "rev-vdW-DF2": 0.11, "PBE0-D3(BJ)": -0.08}, "top": {"r²SCAN+rVV10": 0.27, "r²SCAN": 0.39, "rev-vdW-DF2": 0.38, "PBE0-D3(BJ)": 0.14}, "products": {"r²SCAN+rVV10": 0.23, "r²SCAN": 0.34, "rev-vdW-DF2": 0.36, "PBE0-D3(BJ)": 0.03}}, "barrier_eV": {"r²SCAN+rVV10": 0.24, "r²SCAN": 0.25, "rev-vdW-DF2": 0.27, "PBE0-D3(BJ)": 0.22}, "r²SCAN+rVV10": {"zero-point_energies_to_add_eV": {"before the top": 0.15, "top": 0.08, "products": 0.16}, "top's_imaginary_wavenumber_with_the_rest_of_the_film_held_per_cm": 238, "bare_film": {"M's_neighbours_Å": "O 2.48, O 2.54, O 2.58, O 2.63, O 2.66, O 2.78, O 2.85", "X's_neighbours_Å": "Ti 1.80, Sr 2.47, Sr 2.54, Sr 2.55", "angles_at_X_from_M_degrees": [100, 104, 146], "distances_Å": {"M–X": 2.54}, "Bader_charges": {"M": 1.62, "X": -1.28}, "gap_at_Γ_eV": {"r²SCAN+rVV10": 3.64, "PBE0-D3(BJ)": 5.65}}, "before the top": {"distances_Å": {"M–X": 2.53, "M–Y": 3.95, "Y–H": 0.76, "X–H": 2.11}, "Bader_charges": {"M": 1.62, "X": -1.25, "Y": -0.09, "H": 0.06}, "Y's_neighbours_Å": "H 0.76, Sr 2.54, Sr 2.77", "other_bonds_changed": {"made": {"O–Sr": 1, "Sr–H(Y)": 1}, "parted": {"O–Sr": 2, "O–Ti": 1}}, "gap_at_Γ_eV": {"r²SCAN+rVV10": 3.66, "PBE0-D3(BJ)": 5.66}}, "top": {"distances_Å": {"M–X": 2.64, "M–Y": 2.78, "Y–H": 1.01, "X–H": 1.21}, "Bader_charges": {"M": 1.62, "X": -1.26, "Y": -0.52, "H": 0.41}, "other_bonds_changed": {"made": {"O–Sr": 2, "Sr–H(Y)": 2}, "parted": {"O–Sr": 2, "O–Ti": 1}}, "gap_at_Γ_eV": {"r²SCAN+rVV10": 3.66, "PBE0-D3(BJ)": 5.63}}, "products": {"distances_Å": {"M–X": 2.71, "M–Y": 2.61, "Y–H": 1.28, "X–H": 1.05}, "Bader_charges": {"M": 1.62, "X": -1.32, "Y": -0.64, "H": 0.54}, "Y's_neighbours_Å": "Sr 2.38, Sr 2.42, Sr 2.61", "other_bonds_changed": {"made": {"O–Sr": 1, "Sr–H(Y)": 2}, "parted": {"O–Sr": 2, "O–Ti": 1}}, "gap_at_Γ_eV": {"r²SCAN+rVV10": 3.52, "PBE0-D3(BJ)": 5.32}}, "atoms_about_M_at_the_top_Å": "Sr(M) 0.00 0.00 0.00; O -0.71 -1.01 2.15; H(H) -2.29 1.02 0.53; O 2.16 -1.14 0.84; O(X) -1.58 1.98 0.74; O -1.19 -1.23 -2.03; O -0.91 1.48 -2.04; O 1.65 1.66 1.35; O 0.28 -2.71 -0.15; H(Y) -2.77 0.17 0.24; Ti -1.57 2.97 -0.85; O 0.49 3.60 -0.32; Sr -3.17 -2.24 0.71; Sr -0.14 3.25 2.33; Sr -3.40 0.18 -2.11; O -3.23 2.50 -1.38; O -3.42 -0.69 2.67; O -2.26 4.68 -0.33", "rates": {"25 °C": {"log10_prefactor_per_s": 13.8, "log10_rate_once_there_per_s": 9.7, "log10_rate_at_1_bar_per_s": 1.7, "its_range_over_the_methods": [-0.2, 3.9], "free_energy_of_reaction_eV": 0.68}, "400 °C": {"log10_prefactor_per_s": 13.1, "log10_rate_once_there_per_s": 11.2, "log10_rate_at_1_bar_per_s": 4.4, "its_range_over_the_methods": [3.5, 5.3], "free_energy_of_reaction_eV": 1.17}, "900 °C": {"log10_prefactor_per_s": 12.8, "log10_rate_once_there_per_s": 11.7, "log10_rate_at_1_bar_per_s": 5.4, "its_range_over_the_methods": [4.9, 5.9], "free_energy_of_reaction_eV": 1.82}}}}, {"cell": 2, "atoms_M_and_X": [78, 3], "chosen_for": "low products", "outcome": "The path has one saddle. The products' lowest form is 0.49 eV under the path's own end. M and X stay bonded in the products.", "over_the_free_gas_and_the_bare_film_eV": {"before the top": {"r²SCAN+rVV10": 0.3, "r²SCAN": 0.41, "rev-vdW-DF2": 0.38, "PBE0-D3(BJ)": 0.2}, "top": {"r²SCAN+rVV10": 0.79, "r²SCAN": 0.91, "rev-vdW-DF2": 0.89, "PBE0-D3(BJ)": 0.72}, "products": {"r²SCAN+rVV10": 0.08, "r²SCAN": 0.21, "rev-vdW-DF2": 0.22, "PBE0-D3(BJ)": -0.14}}, "barrier_eV": {"r²SCAN+rVV10": 0.49, "r²SCAN": 0.49, "rev-vdW-DF2": 0.5, "PBE0-D3(BJ)": 0.52}, "r²SCAN+rVV10": {"zero-point_energies_to_add_eV": {"before the top": 0.18, "top": 0.1, "products": 0.22}, "top's_imaginary_wavenumber_with_the_rest_of_the_film_held_per_cm": 386, "bare_film": {"M's_neighbours_Å": "O 2.47, O 2.52, O 2.55, O 2.58, O 2.62, O 2.92, O 2.99, O 3.15", "X's_neighbours_Å": "Ti 1.73, Sr 2.43, Sr 2.47", "angles_at_X_from_M_degrees": [102, 117], "distances_Å": {"M–X": 2.47}, "Bader_charges": {"M": 1.65, "X": -1.17}, "gap_at_Γ_eV": {"r²SCAN+rVV10": 3.64, "PBE0-D3(BJ)": 5.65}}, "before the top": {"distances_Å": {"M–X": 2.42, "M–Y": 2.44, "Y–H": 0.77, "X–H": 2.86}, "Bader_charges": {"M": 1.63, "X": -1.2, "Y": 0.02, "H": -0.06}, "Y's_neighbours_Å": "H 0.77, Sr 2.44, Sr 2.49", "other_bonds_changed": {"made": {"Sr–H(Y)": 1}}, "gap_at_Γ_eV": {"r²SCAN+rVV10": 3.63, "PBE0-D3(BJ)": 5.65}}, "top": {"distances_Å": {"M–X": 2.45, "M–Y": 2.5, "Y–H": 0.95, "X–H": 1.3}, "Bader_charges": {"M": 1.62, "X": -1.24, "Y": -0.46, "H": 0.36}, "other_bonds_changed": {"made": {"O–Ti": 1, "O–Sr": 1, "Sr–H(Y)": 1}, "parted": {"O–Ti": 1}}, "gap_at_Γ_eV": {"r²SCAN+rVV10": 3.57, "PBE0-D3(BJ)": 5.6}}, "products": {"distances_Å": {"M–X": 2.61, "M–Y": 2.36, "Y–H": 4.15, "X–H": 0.98}, "Bader_charges": {"M": 1.64, "X": -1.35, "Y": -0.65, "H": 0.6}, "Y's_neighbours_Å": "Ti 1.94, Sr 2.31, Sr 2.36", "other_bonds_changed": {"made": {"O–Sr": 2, "O–Ti": 1, "Sr–H(Y)": 1, "Ti–H(Y)": 1}, "parted": {"O–Sr": 3, "O–Ti": 1}}, "gap_at_Γ_eV": {"r²SCAN+rVV10": 3.26, "PBE0-D3(BJ)": 5.09}}, "atoms_about_M_at_the_top_Å": "Sr(M) 0.00 0.00 0.00; H(H) -0.77 -2.01 0.87; O(X) -0.86 -2.26 -0.40; H(Y) -0.64 -1.67 1.75; O 1.76 1.79 -0.09; O -1.10 2.28 0.20; O 2.33 -1.02 -0.32; O 0.46 1.01 2.33; O 0.65 0.31 -2.64; O -2.45 0.44 -1.25; Sr -3.19 -1.87 -0.94; O 1.86 -2.37 2.66; Ti -0.78 -4.12 -0.32; Sr -2.08 -0.83 3.63; O -0.12 -4.12 1.34; Ti 0.18 -3.20 3.10; O 0.86 -4.29 -1.29; O 0.05 -1.96 4.52; O -2.75 -4.12 0.10; Ti -2.90 -3.75 1.97; O -1.78 -3.49 3.40", "rates": {"25 °C": {"log10_prefactor_per_s": 14.0, "log10_rate_once_there_per_s": 5.7, "log10_rate_at_1_bar_per_s": -7.6, "its_range_over_the_methods": [-9.7, -6.4], "free_energy_of_reaction_eV": 0.61}, "400 °C": {"log10_prefactor_per_s": 13.2, "log10_rate_once_there_per_s": 9.6, "log10_rate_at_1_bar_per_s": 0.1, "its_range_over_the_methods": [-0.8, 0.6], "free_energy_of_reaction_eV": 1.1}, "900 °C": {"log10_prefactor_per_s": 12.9, "log10_rate_once_there_per_s": 10.8, "log10_rate_at_1_bar_per_s": 2.8, "its_range_over_the_methods": [2.2, 3.1], "free_energy_of_reaction_eV": 1.75}}}, "doubts": ["Some of these results are doubtful; see the notes after them."], "notes_on_the_results": {"doubts": ["The path's own end is only 0.19 eV under its top, so the way on to the products' lowest form may pass higher."]}}, {"cell": 2, "atoms_M_and_X": [78, 12], "chosen_for": "a low top", "outcome": "The path has one saddle. The products' lowest form is 0.06 eV under the path's own end. M and X stay bonded in the products.", "over_the_free_gas_and_the_bare_film_eV": {"before the top": {"r²SCAN+rVV10": 0.3, "r²SCAN": 0.41, "rev-vdW-DF2": 0.38, "PBE0-D3(BJ)": 0.2}, "top": {"r²SCAN+rVV10": 0.44, "r²SCAN": 0.56, "rev-vdW-DF2": 0.54, "PBE0-D3(BJ)": 0.34}, "products": {"r²SCAN+rVV10": 0.26, "r²SCAN": 0.38, "rev-vdW-DF2": 0.41, "PBE0-D3(BJ)": 0.04}}, "barrier_eV": {"r²SCAN+rVV10": 0.14, "r²SCAN": 0.14, "rev-vdW-DF2": 0.16, "PBE0-D3(BJ)": 0.15}, "r²SCAN+rVV10": {"zero-point_energies_to_add_eV": {"before the top": 0.19, "top": 0.11, "products": 0.23}, "top's_imaginary_wavenumber_with_the_rest_of_the_film_held_per_cm": 280, "bare_film": {"M's_neighbours_Å": "O 2.47, O 2.52, O 2.55, O 2.58, O 2.62, O 2.92, O 2.99, O 3.15", "X's_neighbours_Å": "Ti 1.89, Ti 2.24, Sr 2.53, Sr 2.55", "angles_at_X_from_M_degrees": [99, 118, 155], "distances_Å": {"M–X": 2.55}, "Bader_charges": {"M": 1.65, "X": -1.32}, "gap_at_Γ_eV": {"r²SCAN+rVV10": 3.64, "PBE0-D3(BJ)": 5.65}}, "before the top": {"distances_Å": {"M–X": 2.84, "M–Y": 2.52, "Y–H": 0.77, "X–H": 2.02}, "Bader_charges": {"M": 1.63, "X": -1.28, "Y": -0.06, "H": 0.02}, "Y's_neighbours_Å": "H 0.77, Sr 2.52, Sr 2.57", "other_bonds_changed": {"made": {"Sr–H(Y)": 1}}, "gap_at_Γ_eV": {"r²SCAN+rVV10": 3.62, "PBE0-D3(BJ)": 5.64}}, "top": {"distances_Å": {"M–X": 2.86, "M–Y": 2.49, "Y–H": 0.95, "X–H": 1.28}, "Bader_charges": {"M": 1.63, "X": -1.28, "Y": -0.45, "H": 0.35}, "other_bonds_changed": {"made": {"Sr–H(Y)": 1}}, "gap_at_Γ_eV": {"r²SCAN+rVV10": 3.58, "PBE0-D3(BJ)": 5.52}}, "products": {"distances_Å": {"M–X": 2.75, "M–Y": 2.43, "Y–H": 2.91, "X–H": 0.99}, "Bader_charges": {"M": 1.62, "X": -1.37, "Y": -0.65, "H": 0.63}, "Y's_neighbours_Å": "Ti 1.97, Sr 2.31, Sr 2.43", "other_bonds_changed": {"made": {"Sr–H(Y)": 1, "Ti–H(Y)": 1}}, "gap_at_Γ_eV": {"r²SCAN+rVV10": 3.0, "PBE0-D3(BJ)": 4.85}}, "atoms_about_M_at_the_top_Å": "Sr(M) 0.00 0.00 0.00; O -0.90 -2.04 -0.90; H(H) -0.06 -0.04 2.45; H(Y) -0.44 -0.89 2.28; O 2.36 -0.91 -0.12; O -1.02 2.34 0.44; O 0.71 0.49 -2.45; O 1.80 1.90 0.15; O -2.40 0.63 -1.05; O(X) 0.51 1.10 2.59; O -0.55 -3.39 1.53; Ti 2.25 2.26 2.12; O 1.88 -2.20 2.93; Ti 0.14 -2.96 3.35; Sr -2.13 -0.65 3.96; O 0.66 3.86 2.39; Ti 0.11 2.33 4.06; Sr 1.92 -0.17 4.32; O -1.56 2.97 3.54; O 2.18 2.35 4.00; O 0.08 -1.81 4.83; O -0.37 1.05 5.23", "rates": {"25 °C": {"log10_prefactor_per_s": 14.0, "log10_rate_once_there_per_s": 11.7, "log10_rate_at_1_bar_per_s": -1.7, "its_range_over_the_methods": [-3.7, -0.1], "free_energy_of_reaction_eV": 0.81}, "400 °C": {"log10_prefactor_per_s": 13.3, "log10_rate_once_there_per_s": 12.3, "log10_rate_at_1_bar_per_s": 2.7, "its_range_over_the_methods": [1.8, 3.4], "free_energy_of_reaction_eV": 1.33}, "900 °C": {"log10_prefactor_per_s": 13.1, "log10_rate_once_there_per_s": 12.5, "log10_rate_at_1_bar_per_s": 4.3, "its_range_over_the_methods": [3.8, 4.7], "free_energy_of_reaction_eV": 2.02}}}}, {"cell": 3, "atoms_M_and_X": [77, 13], "chosen_for": "being typical", "outcome": "The path has one saddle. The barrier counts from another minimum of the molecule's, which lies 0.36 eV under the path's start. M and X stay bonded in the products.", "over_the_free_gas_and_the_bare_film_eV": {"before the top": {"r²SCAN+rVV10": 0.52, "r²SCAN": 0.64, "rev-vdW-DF2": 0.61, "PBE0-D3(BJ)": 0.48}, "top": {"r²SCAN+rVV10": 1.89, "r²SCAN": 2.02, "rev-vdW-DF2": 2.0, "PBE0-D3(BJ)": 1.79}, "products": {"r²SCAN+rVV10": 0.93, "r²SCAN": 1.05, "rev-vdW-DF2": 1.03, "PBE0-D3(BJ)": 0.82}}, "barrier_eV": {"r²SCAN+rVV10": 1.37, "r²SCAN": 1.38, "rev-vdW-DF2": 1.39, "PBE0-D3(BJ)": 1.31}, "r²SCAN+rVV10": {"zero-point_energies_to_add_eV": {"before the top": 0.18, "top": 0.18, "products": 0.24}, "top's_imaginary_wavenumber_with_the_rest_of_the_film_held_per_cm": 313, "bare_film": {"M's_neighbours_Å": "O 2.46, O 2.48, O 2.48, O 2.53, O 2.53, O 2.67", "X's_neighbours_Å": "Ti 1.79, Sr 2.34, Sr 2.48, Sr 2.64", "angles_at_X_from_M_degrees": [99, 110, 149], "distances_Å": {"M–X": 2.48}, "Bader_charges": {"M": 1.61, "X": -1.3}, "gap_at_Γ_eV": {"r²SCAN+rVV10": 3.28, "PBE0-D3(BJ)": 5.25}}, "before the top": {"distances_Å": {"M–X": 2.5, "M–Y": 2.79, "Y–H": 0.75, "X–H": 3.12}, "Bader_charges": {"M": 1.62, "X": -1.31, "Y": -0.02, "H": -0.03}, "Y's_neighbours_Å": "H 0.75, Sr 2.57, Sr 2.79, Sr 2.79", "other_bonds_changed": {"made": {"Sr–H(Y)": 1}}, "gap_at_Γ_eV": {"r²SCAN+rVV10": 3.27, "PBE0-D3(BJ)": 5.24}}, "top": {"distances_Å": {"M–X": 3.25, "M–Y": 2.41, "Y–H": 1.56, "X–H": 0.97}, "Bader_charges": {"M": 1.58, "X": -1.3, "Y": -0.65, "H": 0.53}, "other_bonds_changed": {"made": {"Sr–H(Y)": 2}}, "gap_at_Γ_eV": {"r²SCAN+rVV10": 3.07, "PBE0-D3(BJ)": 4.88}}, "products": {"distances_Å": {"M–X": 2.58, "M–Y": 2.46, "Y–H": 3.19, "X–H": 0.98}, "Bader_charges": {"M": 1.6, "X": -1.38, "Y": -0.64, "H": 0.61}, "Y's_neighbours_Å": "Ti 1.95, Sr 2.34, Sr 2.35, Sr 2.46", "other_bonds_changed": {"made": {"Sr–H(Y)": 2, "Ti–H(Y)": 1}}, "gap_at_Γ_eV": {"r²SCAN+rVV10": 3.0, "PBE0-D3(BJ)": 4.83}}, "atoms_about_M_at_the_top_Å": "Sr(M) 0.00 0.00 0.00; H(H) 0.45 2.18 -0.69; O -1.48 -0.77 -1.73; H(Y) -0.31 1.49 -1.87; O -0.08 -1.75 1.70; O 2.45 0.48 0.17; O -1.94 1.58 0.55; O -0.01 1.01 2.40; O 2.15 -1.64 -1.29; O(X) 0.89 3.05 -0.71; O 2.36 1.12 -2.67; Sr -1.59 3.47 -0.80; Ti 1.25 2.61 -2.64; Sr -2.04 1.08 -3.60; O 1.79 4.11 1.68; O 0.16 2.55 -4.05; O 2.49 3.87 -2.75; Sr 1.49 5.30 -0.67", "rates": {"25 °C": {"log10_prefactor_per_s": 12.6, "log10_rate_once_there_per_s": -10.5, "log10_rate_at_1_bar_per_s": -27.5, "its_range_over_the_methods": [-29.6, -25.8], "free_energy_of_reaction_eV": 1.47}, "400 °C": {"log10_prefactor_per_s": 12.7, "log10_rate_once_there_per_s": 2.5, "log10_rate_at_1_bar_per_s": -8.6, "its_range_over_the_methods": [-9.5, -7.8], "free_energy_of_reaction_eV": 1.98}, "900 °C": {"log10_prefactor_per_s": 12.7, "log10_rate_once_there_per_s": 6.8, "log10_rate_at_1_bar_per_s": -2.1, "its_range_over_the_methods": [-2.6, -1.7], "free_energy_of_reaction_eV": 2.66}}}}], "run_times": ["r²SCAN+rVV10 relaxation of the film alone, in VASP, 3 runs (105 atoms): 381 to 503 s each on 16 vCPUs (AMD EPYC, Intel Xeon).", "a search for the reaction's paths with the learned potential PET-MAD and D3(BJ), 3 runs (107 atoms): 6,450 to 6,917 s each on 8 vCPUs (AMD EPYC).", "r²SCAN+rVV10 search for the saddle and its two sides, in VASP, with the learned potential PET-MAD choosing the steps, 7 runs (107 atoms): 2,784 to 21,094 s each on 16 vCPUs (AMD EPYC, Intel Xeon).", "r²SCAN+rVV10 relaxation of the products, in VASP, with the learned potential PET-MAD choosing the steps, 7 runs (107 atoms): 373 to 1,036 s each on 16 vCPUs (AMD EPYC, Intel Xeon).", "single points in r²SCAN+rVV10, then rev-vdW-DF2, then r²SCAN, then PBE0-D3(BJ), in VASP, 22 runs (2 to 107 atoms): 162 to 8,757 s each on 16 vCPUs (AMD EPYC, Intel Xeon).", "r²SCAN+rVV10 vibrations of the reacting atoms, by finite differences, in VASP, 24 runs (105 to 107 atoms): 1,528 to 4,923 s each on 16 vCPUs (AMD EPYC, Intel Xeon).", "r²SCAN+rVV10 single points with no spin, opposed spins and as a triplet, in VASP, 12 runs (107 atoms): 1,258 to 8,196 s each on 16 vCPUs (AMD EPYC, Intel Xeon).", "r²SCAN+rVV10 relaxation of the film once the gas is taken out, in VASP, with the learned potential PET-MAD choosing the steps, 6 runs (105 atoms): 591 to 1,038 s each on 16 vCPUs (AMD EPYC, Intel Xeon).", "r²SCAN+rVV10 relaxation and vibrations of the free gas, in VASP (2 atoms): 198 s on 16 vCPUs (AMD EPYC)."]}